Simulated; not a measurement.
{"formula": "YSF", "space_group": "R-3m", "property": "relaxed structure and formation energy", "method": {"name": "r²SCAN", "program": "dft", "known_error": "On oxides and halides in our tests, it missed measured formation enthalpies by 0.07 eV per atom and volumes by 1% on average. Its competing phases and elements may have used any of our builds. Put on one zero, their energies agreed within 0.13 meV per atom in nine of ten, but about one magnetic run in fifty ended in another state."}, "notes": ["DFT took every step of the relaxation. No distortion of lower symmetry was looked for, except any that an order of spins or orbitals brings, so the crystal may be unstable against one.", "The hull is built from a list of measured and predicted phases of these elements, in the same method. Most of those were relaxed by a learned potential and then loosely by DFT, which in a few left the potential's cell as it was.", "In our tests the cohesive energies of 22 transition metals missed by 0.4 eV per atom on average, and a compound carries its elements' errors in proportion.", "A label such as Y1 counts that element's sites, in the structure's order.", "The gap in r²SCAN is typically 20 to 30% too narrow, by our tests."], "values": {"formation_energy_eV_per_atom": -3.317, "energy_above_hull_meV_per_atom": 32, "cohesive_energy_eV_per_atom": 5.97, "band_gap_eV": 2.79, "gap_is_direct": false, "least_direct_gap_eV": 3.49, "density_g_per_cm3": 3.97, "volume_Å3_per_atom": 19.5, "magnetic_order": "none", "dimensions_of_bonding": 3, "is_polar": false, "nearest_neighbours_Å": {"Y–F": 2.33, "Y–S": 2.73}, "neighbours": {"Y1": "6 F at 2.33 Å and 2 S at 2.76 Å", "Y2": "6 S at 2.73 Å [YS₆ octahedron, angles 86 to 94°]", "S": "4 Y (3 at 2.73 and 1 at 2.76 Å)", "F": "3 Y at 2.33 Å"}, "shortest_distances_of_other_pairs_Å": {"Y–Y": 4.0}, "lowest_mixture_of_other_formulas": [{"formula": "Y2S3", "space_group": "Ia-3", "share_of_atoms": 0.556, "formation_energy_eV_per_atom": -2.408, "structure_is_by_analogy": true}, {"formula": "YF3", "space_group": "Pnma", "share_of_atoms": 0.444, "formation_energy_eV_per_atom": -4.486, "structure_is_from": "the Materials Project"}], "energy_above_that_mixture_meV_per_atom": 15}, "measured": ["Measured on YSF (hexagonal β, P63/mmc): density 3.97 g/cm³ (X-ray density).", "Measured on YSF (hexagonal β, P63/mmc): density 3.93 g/cm³ (293 K, directly measured, not X-ray, direct density measurement).", "Measured on YSF (P63/mmc): volume 19.88 Å³/atom (diffraction).", "Measured on YSF (P63/mmc): volume 19.75 Å³/atom (diffraction)."], "structure": {"cell": {"a": 3.998, "c": 25.362}, "sites": [["Y", "3a", 0, 0, 0], ["Y", "3b", 0, 0, 0.5], ["S", "6c", 0, 0, 0.1088], ["F", "6c", 0, 0, 0.3198]], "relaxed_in": "r²SCAN", "before_relaxation": {"source": "a calculated one from the Open Quantum Materials Database", "space_group": "R-3m", "cell": {"a": 4.033, "c": 24.889}, "sites": [["Y", "3a", 0, 0, 0], ["Y", "3b", 0, 0, 0.5], ["S", "6c", 0, 0, 0.1091], ["F", "6c", 0, 0, 0.3326]]}}, "notes_on_the_results": {"notes": ["Through its 2 S and 6 F, Y1 shares edges with 6 Y, and corners with 6 Y. Through its 6 S, Y2 shares edges with 6 Y, and corners with 6 Y (Y–S–Y 122°).", "The formation energy is relative to hcp Y (ferromagnetic in r²SCAN, unlike the real metal; the moments lower that metal by about 40 meV per Y atom), orthorhombic S₈ and F₂ molecules.", "The crystal lies 32 meV per atom above another structure of this formula, one from the Materials Project in space group P4/nmm. That structure has a formation energy of −3.349 eV per atom and 16.2 Å³ per atom, and is listed with 6 atoms in its primitive cell. On its own mesh of k-points, that structure's gap is 1.8 eV in r²SCAN. The Materials Project or the COD lists a sample in that space group.", "The Y₂S₃ in the mixture lies 9 meV per atom below a measured form, which is in space group P2_1/m (COD 4030479).", "No moments survive from a start with parallel spins.", "The band gap is indirect, from Γ to the zone-boundary point k = (0, 0.5, 1). The least direct gap lies at the zone-boundary point k = (0, 0.5, 1). Here k is in the reciprocal axes of the conventional cell."]}, "run_times": {"relaxation_and_ground_state": ["The learned potential PET-MAD, first guess at the structure, which DFT may not use (6 atoms): 13 s on 4 vCPUs (AMD EPYC).", "r²SCAN single point, 4 runs (6 atoms): from 5 s (392 k-points) to 12 s (100 k-points, spin-polarised) on 4 vCPUs, summing to 32 s.", "r²SCAN relaxation, 3 runs (6 atoms): from 4 s (100 k-points, 2 steps) to 5 s (64 k-points, 7 steps) on 4 vCPUs (AMD EPYC), summing to 14 s.", "r²SCAN single point with band energies, 2 runs (6 atoms, 100 k-points): 4 s (bands at 13 k-points) and 7 s (bands at 60 k-points) on 4 vCPUs (AMD EPYC).", "Together these used 4.7 vCPU-minutes."]}}